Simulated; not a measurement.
{"formula": "Zr5CuSb3", "space_group": "P6_3/mcm", "property": "optical response and colour of a metal", "method": {"name": "r²SCAN", "program": "dft", "known_error": "In our tests on 21 metals, its reflectance near 633 nm missed the measured one by 4 percentage points in the median, but by 19 to 28 in copper, TiN and AuAl₂, and in an earlier test by 38 in VN."}, "notes": ["The spectrum is that of independent particles, without local fields or spin–orbit coupling. The free electrons' damping isn't calculated, but taken as 0.1 eV. The transitions between bands are smeared by 0.1 eV, and their lifetimes, which would smooth peaks and dips, are left out.", "A reflectance is a flat surface's at normal incidence, and the colour is that of its mirror reflection in daylight. They and ε are means over polarisations. The film is free-standing and has that mean ε, and the sunlight is AM1.5G. The sphere is far smaller than the wavelength, and a value for a range is a mean over photon energy.", "The lowest plasmon is taken as the first energy at which ε₁ rises through zero with an ε₂ under 2, or under 5 if that zero is sharp. The strongest peak of energy loss can lie far higher. Over 8 eV ε₁ often grazes zero, so the plasmon can be many eV wide, and another zero could have counted. Its energy hasn't been tested against measurement."], "structure": {"cell": {"a": 8.611, "c": 5.823}, "sites": [["Zr", "4d", "1/3", "2/3", 0], ["Zr", "6g", 0.2627, 0, 0.25], ["Cu", "2b", 0, 0, 0], ["Sb", "6g", 0.6145, 0, 0.25]], "relaxed_in": "r²SCAN", "starting_structure": "a calculated one from the Materials Project"}, "values": {"unscreened_plasma_energy_of_free_electrons_eV": 2.88, "least_unscreened_plasma_energy_over_polarisations_eV": 2.11, "polarisation_of_plasmon_and_onset": "along c", "lowest_plasmon_eV": 17.72, "interband_onset_eV": null, "reflectance_percent": {"450 nm": 41, "550 nm": 51, "633 nm": 50, "650 nm": 50}, "permittivity_at_633_nm": {"ε1": 4.2, "ε2": 19}, "interband_ε2": {"0.5 eV": 69, "0.75 eV": 42, "1 eV": 31, "1.25 eV": 26, "1.5 eV": 19, "2 eV": 19, "3 eV": 13, "5 eV": 13}, "colour_CIELAB": {"L*": 76, "a*": -4, "b*": 9, "C*": 10}, "sunlight_absorbed_by_an_opaque_piece_percent": 47, "daylight_through_a_10_nm_film_percent": 25, "width_of_hyperbolic_range_eV": 0.0, "absorption_of_a_small_sphere_in_water_um2_per_um3": {"400 to 700 nm": 15, "700 to 1350 nm": 5.8}, "mean_interband_ε2_from_800_to_2500_nm": 35}, "ground_state": {"method": "r²SCAN", "program": "dft", "energy_above_hull_meV_per_atom": 0, "magnetic_order": "none"}, "notes_on_the_results": {"notes": ["The free electrons' plasma energy is 2.88 eV (2.1 across c and 4.0 along c). The plasmon is given for light polarised along c, where the crystal conducts best. That polarisation's ε₁ first rises through zero at 1.93 eV, but with an ε₂ of 18 that is too damped to count as a plasmon. The lowest zero that is sharp, or has little loss, is the plasmon at 17.72 eV.", "For light polarised along c, the ε₂ of the transitions between bands is already over 1 at 0.3 eV, the lowest energy that is looked at, so no onset is given. A clear window, in which it stays under 1 just above the plasmon, is looked for only where the plasmon lies under 5 eV.", "At 633 nm, depending on the polarisation, it reflects 49% across c and 52% along c, a contrast of 3 points.", "The absorption of a small sphere of it in water has no strong, clear peak between 0.5 and 5 eV, but rises to 37 μm² per μm³ by 5 eV. The sphere's plasmon needs ε₁ near −3.5 and a small ε₂.", "From 1.31 eV to 1.93 eV, ε₁ is negative for one polarisation and positive for another, and that is the widest of several such stretches. But to count as hyperbolic it has to be larger in size than ε₂ in both, and no such range is 0.05 eV wide. Within that stretch it comes nearest at 1.45 eV, where ε is 2.7 + 19i across c and −3.4 + 24i along c."]}, "run_times": {"this_property": ["r²SCAN single point with independent-particle optics (18 atoms, 200 k-points, 157 empty bands): 48 min on 4 vCPUs (AMD EPYC)."]}}